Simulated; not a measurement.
{"series": "CCHCHCC* → CHCC* + CHC*, on the clean faces of conductors", "what_changes": "the face", "about": "These values are gathered from the members' own records, and the series may have further members that aren't given here. A pair of members is compared in the methods that have both. The methods disagree on it if two put it in opposite orders, each by more than any stated margin, and it's otherwise too close to tell if one is within that margin. Signs are counted likewise. A percentage is null where the mean size is within the margin. Agreement between methods doesn't show that they're right.", "quantities": [{"quantity": "the reaction's energy, in eV", "methods_and_checks": ["Plane-wave PAW DFT. rev-vdW-DF2 made the structures and vibrations, from starts that learned potentials proposed, and r²SCAN+rVV10, optB88-vdW and RPBE are single points on those structures. optB88-vdW is close kin to rev-vdW-DF2, so their agreement shows little, and RPBE has no dispersion, so it binds large fragments too weakly. A star marks what is adsorbed. Each fragment is alone in its cell on a clean face, where a film that grows is crowded and rough. Energies are electronic, with no zero-point energy unless they say so. Against 9 binding energies of H, O and small molecules on Ru, Rh and Ir, derived from measurements, the mean absolute error was 0.33 eV (29% of the mean size) in rev-vdW-DF2, 0.49 (43%) in r²SCAN+rVV10, 0.33 (29%) in optB88-vdW and 0.29 (25%) in RPBE. In rev-vdW-DF2, all of them were too strong. RPBE's error is mostly that of NH₃ and two alkanes, which it binds too weakly or not at all. In rev-vdW-DF2, 7 differences between them of over 0.2 eV (0.61 on average) were 25% off, and 100% had the right sign. So rev-vdW-DF2 missed our pass mark (0.2 eV and 25%, with differences under 50% off and 85% right in sign). Trends between faces are barely tested. No measured case had a halogen, a precursor or a large ligand, or was on Mo or a compound."], "members": [{"member": "CoAl(110)", "rev-vdW-DF2": 1.02, "r²SCAN+rVV10": 0.87, "optB88-vdW": 1.03, "RPBE": 1.35}, {"member": "Cu(111)", "rev-vdW-DF2": 1.47, "r²SCAN+rVV10": 1.16, "optB88-vdW": 1.55, "RPBE": 1.7}, {"member": "Mo(110)", "rev-vdW-DF2": -0.28, "r²SCAN+rVV10": -0.41, "optB88-vdW": -0.2, "RPBE": -0.21}, {"member": "Mo(111)", "rev-vdW-DF2": -0.33, "r²SCAN+rVV10": -0.54, "optB88-vdW": -0.25, "RPBE": -0.26}, {"member": "Mo₅Si₃(110)", "rev-vdW-DF2": 0.65, "r²SCAN+rVV10": 0.67, "optB88-vdW": 0.68, "RPBE": 0.68}, {"member": "NiAl(110)", "rev-vdW-DF2": 0.85, "r²SCAN+rVV10": 0.62, "optB88-vdW": 0.88, "RPBE": 1.15}, {"member": "Ru(10-15)", "rev-vdW-DF2": 0.0, "r²SCAN+rVV10": -0.11, "optB88-vdW": 0.0, "RPBE": -0.07}], "agreement": {"margin": 0.05, "all methods but RPBE": {"on_each_member's_sign": {"agree": 6, "disagree": 0, "too_close_to_tell": 1}, "on_each_pair's_order": {"agree": 19, "disagree": 0, "too_close_to_tell": 2}}, "all methods": {"on_each_member's_sign": {"agree": 6, "disagree": 0, "too_close_to_tell": 1}, "on_each_pair's_order": {"agree": 19, "disagree": 0, "too_close_to_tell": 2}}, "r²SCAN+rVV10 against rev-vdW-DF2": {"on_each_member's_sign": {"agree": 6, "disagree": 0, "too_close_to_tell": 1}, "on_each_pair's_order": {"agree": 19, "disagree": 0, "too_close_to_tell": 2}, "mean_difference": -0.16, "mean_absolute_difference_as_percent_of_the_mean_size": 25.2, "mean_absolute_difference_in_changes_between_members_as_percent_of_their_mean_size": 14.8}, "optB88-vdW against rev-vdW-DF2": {"on_each_member's_sign": {"agree": 6, "disagree": 0, "too_close_to_tell": 1}, "on_each_pair's_order": {"agree": 20, "disagree": 0, "too_close_to_tell": 1}, "mean_difference": 0.0443, "mean_absolute_difference_as_percent_of_the_mean_size": 6.7, "mean_absolute_difference_in_changes_between_members_as_percent_of_their_mean_size": 4.9}, "RPBE against rev-vdW-DF2": {"on_each_member's_sign": {"agree": 6, "disagree": 0, "too_close_to_tell": 1}, "on_each_pair's_order": {"agree": 20, "disagree": 0, "too_close_to_tell": 1}, "mean_difference": 0.137, "mean_absolute_difference_as_percent_of_the_mean_size": 23.9, "mean_absolute_difference_in_changes_between_members_as_percent_of_their_mean_size": 21.5}}}, {"quantity": "the barrier, as the rise from the reactants to the highest of them, the top and the products, in eV", "methods_and_checks": ["Plane-wave PAW DFT. rev-vdW-DF2 made the structures and vibrations, from starts that learned potentials proposed, and r²SCAN+rVV10, optB88-vdW and RPBE are single points on those structures. optB88-vdW is close kin to rev-vdW-DF2, so their agreement shows little, and RPBE has no dispersion, so it binds large fragments too weakly. A star marks what is adsorbed. Each fragment is alone in its cell on a clean face, where a film that grows is crowded and rough. Energies are electronic, with no zero-point energy unless they say so. Against 15 barriers of small molecules on Ru, Rh, Ir and NiAl, derived from measurements (three are those of functionals that match molecular beams, one of them RPBE), the mean absolute error was 0.41 eV (46% of the mean size) in rev-vdW-DF2, 0.50 (55%) in r²SCAN+rVV10, 0.35 (39%) in optB88-vdW and 0.16 (18%) in RPBE. On average rev-vdW-DF2 put the 7 from the gas 0.56 eV (77%) too low, the 5 splittings on the surface 0.29 eV (31%) too low and the 3 recombinations 0.28 eV (22%) too high. In rev-vdW-DF2, 29 differences between them of over 0.2 eV (0.87 on average) were 58% off, and 86% had the right sign. So rev-vdW-DF2 missed our pass mark (0.2 eV and 25%, with differences under 50% off and 85% right in sign). RPBE met it. Trends between faces are barely tested. No measured case had a halogen, a precursor or a large ligand, or was on Mo or a silicide."], "members": [{"member": "CoAl(110)", "rev-vdW-DF2": 1.66, "r²SCAN+rVV10": 1.53, "optB88-vdW": 1.71, "RPBE": 1.89}, {"member": "Cu(111)", "rev-vdW-DF2": 2.01, "r²SCAN+rVV10": 1.88, "optB88-vdW": 2.05, "RPBE": 2.21}, {"member": "Mo(110)", "rev-vdW-DF2": 1.07, "r²SCAN+rVV10": 1.03, "optB88-vdW": 1.16, "RPBE": 1.17}, {"member": "Mo(111)", "rev-vdW-DF2": 1.19, "r²SCAN+rVV10": 1.13, "optB88-vdW": 1.29, "RPBE": 1.32}, {"member": "Mo₅Si₃(110)", "rev-vdW-DF2": 1.83, "r²SCAN+rVV10": 1.95, "optB88-vdW": 1.91, "RPBE": 1.91}, {"member": "NiAl(110)", "rev-vdW-DF2": 1.55, "r²SCAN+rVV10": 1.4, "optB88-vdW": 1.64, "RPBE": 1.76}, {"member": "Ru(10-15)", "rev-vdW-DF2": 1.05, "r²SCAN+rVV10": 1.07, "optB88-vdW": 1.07, "RPBE": 1.05}], "agreement": {"margin": 0.05, "all methods but RPBE": {"on_each_member's_sign": {"agree": 7, "disagree": 0}, "on_each_pair's_order": {"agree": 19, "disagree": 1, "too_close_to_tell": 1}}, "all methods": {"on_each_member's_sign": {"agree": 7, "disagree": 0}, "on_each_pair's_order": {"agree": 18, "disagree": 1, "too_close_to_tell": 2}}, "r²SCAN+rVV10 against rev-vdW-DF2": {"on_each_member's_sign": {"agree": 7, "disagree": 0}, "on_each_pair's_order": {"agree": 19, "disagree": 1, "too_close_to_tell": 1}, "mean_difference": -0.0529, "mean_absolute_difference_as_percent_of_the_mean_size": 6.3, "mean_absolute_difference_in_changes_between_members_as_percent_of_their_mean_size": 24.6}, "optB88-vdW against rev-vdW-DF2": {"on_each_member's_sign": {"agree": 7, "disagree": 0}, "on_each_pair's_order": {"agree": 20, "disagree": 0, "too_close_to_tell": 1}, "mean_difference": 0.0671, "mean_absolute_difference_as_percent_of_the_mean_size": 4.5, "mean_absolute_difference_in_changes_between_members_as_percent_of_their_mean_size": 7.8}, "RPBE against rev-vdW-DF2": {"on_each_member's_sign": {"agree": 7, "disagree": 0}, "on_each_pair's_order": {"agree": 19, "disagree": 0, "too_close_to_tell": 2}, "mean_difference": 0.136, "mean_absolute_difference_as_percent_of_the_mean_size": 9.2, "mean_absolute_difference_in_changes_between_members_as_percent_of_their_mean_size": 21.6}}}]}